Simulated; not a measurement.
{"formula": "MgZn3Se4", "space_group": "P-43m", "property": "a dopant's or impurity's charge states, levels and formation energy", "of": {"defect": "Ca on Mg's site"}, "series": ["Guests on Mg's site in MgZn3Se4 (P-43m)", "Ca on Mg's site in different crystals"], "results": {"r²SCAN": {"method": {"name": "r²SCAN supercell at one k-point, searched from several starting structures in PBEsol, corrected for its size, and set against HSE06's band edges, with the energies of the states that are stable or nearly so from a larger supercell of 96 atoms", "program": "VASP 6.6.1 for the supercells and the alignment of the band edges, and our DFT code for the host's permittivities, gap in HSE06 and competing phases, with our own scripts for the search, the relaxations and the size correction", "known_error": "As it's run here, against 16 measured levels of s and p elements on a site (12 in Si or Ge), this method was 0.09 eV off on average, or 7% of the gap (34% at worst), where guessing mid-gap is 31% off. That passed our mark. It gave no value for 2 more. The tests of the method as it's run here weren't blind: the calculation, and our rules for which values count, were refined after results on those cases had been seen, though nothing was fitted to them. Formation energies were checked only for 8 interstitial 3d metals in Si, and were 0.43 eV (16%) from measured ones on average, and mostly too low.", "formation_energies": "They are VASP's, all lowered by 0.04 eV, which is our DFT code's difference from it on single points at a charge of 0, each with its own elements. That is because VASP's PAW files here are lighter."}, "values": {"host_band_gap_in_HSE06_eV": 2.64, "stable_charges": [0], "transition_levels": [], "formation_energy_with_fermi_level_at_valence_band_top_eV": {"+2": 2.11, "+1": 1.62, "0": 1.16}, "formation_energy_with_fermi_level_in_mid_gap_eV": 1.16, "growth_for_these_energies": {"favours_the_defect": "most", "chemical_potentials_from_elements_at_0_K_eV": {"Ca": -2.92, "Mg": -1.24}, "in_equilibrium_with": ["the phases into which the crystal would decompose, in its place", "solid MgSe from the Materials Project", "solid CaSe from the Materials Project"]}}, "bader_charges": {"method": "Bader's partition of r²SCAN's density in our DFT code, on VASP's structures and spins, in units of e. They are usually much smaller than formal charges.", "by_the_cell's_charge": {"0": {"guest": 1.49, "atom_that_it_replaces": 1.64, "nearest_neighbours": [{"element": "Se", "count": 4, "mean_charge": -1.0, "in_the_perfect_crystal": -1.04}]}}}, "second_code": {"method": "Our DFT code repeated the stable states in r²SCAN as single points on VASP's structures and spins, with its own PAW files and its own energies of the elements. It then searched each for a lower electronic state, with the spin free and the atoms held. The structures, the band edges, any change in a larger supercell and any hydrogen-like estimate are taken from the first calculation, so those aren't checked.", "formation_energy_from_the_elements_in_mid_gap": {"VASP_eV": -0.48, "dft_eV": -0.52, "difference_as_percent": -8.4}, "search_by_charge": {"0": "It found no state more than 0.05 eV lower."}}}, "HSE06": {"method": {"name": "HSE06 supercell at one k-point, with the atoms relaxed from where r²SCAN left them after a search in PBEsol, and corrected for its size, with r²SCAN's changes of energy in a larger supercell of 96 atoms", "program": "Our DFT code, after the semilocal runs in VASP 6.6.1, with our own scripts for the search, the relaxations and the size correction", "known_error": "As it's run here, against 18 measured levels of s and p elements on a site (13 in Si or Ge), this method was 0.08 eV off on average, or 9% of the gap (36% at worst), and mostly too high, where guessing mid-gap is 32% off. That passed our mark. The tests of the method as it's run here weren't blind: the calculation, and our rules for which values count, were refined after results on those cases had been seen, though nothing was fitted to them."}, "values": {"host_band_gap_eV": 2.64, "stable_charges": [0], "transition_levels": []}}, "DD-RSH-CAM": {"method": {"name": "DD-RSH-CAM supercell at one k-point, with the atoms relaxed from where r²SCAN left them after a search in PBEsol, and corrected for its size, with r²SCAN's changes of energy in a larger supercell of 96 atoms", "program": "Our DFT code, after the semilocal runs in VASP 6.6.1, with our own scripts for the search, the relaxations and the size correction", "known_error": "As it's run here, against 16 measured levels of s and p elements on a site (13 in Si or Ge), this method was 0.10 eV off on average, or 10% of the gap (42% at worst), and mostly too high, where guessing mid-gap is 31% off. That passed our mark. It gave no value for 2 more. The tests of the method as it's run here weren't blind: the calculation, and our rules for which values count, were refined after results on those cases had been seen, though nothing was fitted to them."}, "values": {"host_band_gap_eV": 3.37, "stable_charges": [0], "transition_levels": []}}}, "agreement": "The functionals r²SCAN, HSE06 and DD-RSH-CAM agree that this defect stays neutral, with no donor or acceptor level. These results aren't independent: the hybrids start from r²SCAN's structures and spins, or from each other's, and try no other charge, and r²SCAN takes HSE06's band edges.", "formation_energy_from_the_elements_in_mid_gap": {"about": "The guest comes from its element at 0 K, and any atom that it replaces returns to its own, so no compound limits their chemical potentials. The Fermi level is in the middle of HSE06's gap, and each method has its own lowest charge there. The elements have r²SCAN's structures and magnetic orders in each method, but for weak moments and moves worth under 0.05 eV, and any change that r²SCAN found in a larger supercell is added in each. Unless it's noted otherwise, the r²SCAN and rev-vdW-DF2 values are VASP's, shifted by our DFT code's difference from it on single points in r²SCAN. The HSE06 value comes from the same code and supercells as its levels, with no dispersion forces. The rev-vdW-DF2 value comes from single points in VASP on r²SCAN's structures and spins, at each charge within 0.5 eV of the lowest in r²SCAN. HSE06's and rev-vdW-DF2's formation energies haven't been checked against measurements.", "r²SCAN": {"program": "VASP, shifted towards our DFT code", "charge": 0, "energy_eV": -0.52}, "HSE06": {"program": "our DFT code", "charge": 0, "energy_eV": -0.45, "by_charge_with_fermi_level_at_valence_band_top_eV": {"0": -0.45}}, "rev-vdW-DF2": {"program": "VASP, shifted towards our DFT code", "charge": 0, "energy_eV": -0.41}, "agreement": {"on_the_sign": "they agree", "spread_eV": 0.11, "spread_as_percent_of_the_mean_size": 24}}, "explaining_quantities": {"about": "These are for the first supercell, and the charges that came out stable, except those whose energy is only an estimate. Each functional relaxes from the last one's structure, and stops once it's predicted to gain under 8 meV more (16 in r²SCAN, after its first step), so distances may be a few hundredths of an Å off its own minimum, or still the last one's. One k-point can split bonds that should be equal, by as much as 6% for a soft centre in a narrow gap, and so a splitting of that size doesn't show a real distortion. A guest's move off its site may be false too. Orbitals are Kohn–Sham ones at the supercell's one k-point, which misses the band edges, and count from that functional's own valence-band top with no correction for the cell's charge, so they aren't transition levels. The nearest atoms needn't all be bonded.", "host_band_edges_on_r²SCAN's_structure_with_the_mean_potentials_aligned": {"r²SCAN": {"valence_band_top_eV": 0.0, "conduction_band_bottom_eV": 2.12}, "HSE06": {"valence_band_top_eV": -0.35, "conduction_band_bottom_eV": 2.29}}, "host_static_permittivity_in_r²SCAN_principal_values": [8.8, 8.8, 8.8], "r²SCAN": {"moments_and_shares": "within VASP's atomic spheres", "nearest_atoms_of_the_replaced_atom_Å": {"Se": [2.54, 2.54, 2.54, 2.54]}, "by_charge": {"0": {"nearest_atoms_Å": {"Se": [2.77, 2.77, 2.77, 2.77]}, "guest_off_its_site_Å": 0.02, "largest_move_of_a_host_atom_Å": 0.24, "the_cell's_moment_μB": 0, "highest_filled_orbital": {"eV": -0.32, "percent_on_the_guest": 2}, "lowest_empty_orbital": {"eV": 3.59, "percent_on_the_guest": 0}}}}, "HSE06": {"moments_and_shares": "Hirshfeld's and Voronoi's, in our DFT code", "nearest_atoms_of_the_replaced_atom_Å": {"Se": [2.54, 2.54, 2.54, 2.54]}, "by_charge": {"0": {"nearest_atoms_Å": {"Se": [2.74, 2.74, 2.74, 2.74]}, "guest_off_its_site_Å": 0.02, "largest_move_of_a_host_atom_Å": 0.21, "the_cell's_moment_μB": 0, "highest_filled_orbital": {"eV": -0.38, "percent_on_the_guest": 3}, "lowest_empty_orbital": {"eV": 4.18, "percent_on_the_guest": 2}}}}, "DD-RSH-CAM": {"moments_and_shares": "Hirshfeld's and Voronoi's, in our DFT code", "nearest_atoms_of_the_replaced_atom_Å": {"Se": [2.53, 2.53, 2.53, 2.53]}, "by_charge": {"0": {"nearest_atoms_Å": {"Se": [2.74, 2.73, 2.74, 2.74]}, "guest_off_its_site_Å": 0.01, "largest_move_of_a_host_atom_Å": 0.22, "the_cell's_moment_μB": 0, "highest_filled_orbital": {"eV": -0.37, "percent_on_the_guest": 3}, "lowest_empty_orbital": {"eV": 4.9, "percent_on_the_guest": 1}}}}}, "structure": {"host": {"relaxed_in": "r²SCAN", "relaxed_by": "our DFT code", "cell": {"a": 5.738}, "sites": [["Mg", "1a", 0, 0, 0], ["Zn", "3c", 0, 0.5, 0.5], ["Se", "4e", 0.2562, 0.2562, 0.2562]], "starting_structure": "an ordered model of a disordered alloy, made by putting other elements into a structure from the Materials Project or the Crystallography Open Database and relaxing it with the learned potential PET-OMat"}, "defect_in_r²SCAN": {"supercell_vectors_Å": [[-5.738, -5.738, 5.738], [-5.738, 5.738, 5.738], [-5.738, 0.0, -11.475]], "the_16_nearest_atoms_from_the_guest_by_charge_Å": {"0": [["Se", -1.58, -1.64, 1.58], ["Se", -1.6, 1.58, -1.62], ["Se", 1.61, 1.58, 1.6], ["Se", 1.58, -1.63, -1.58], ["Zn", -2.89, -0.04, 2.89], ["Zn", 2.9, -0.04, -2.9], ["Zn", -2.91, 2.89, -0.02], ["Zn", 0.01, 2.91, 2.9], ["Zn", 2.92, 2.89, 0.01], ["Zn", 0.0, 2.9, -2.91], ["Zn", 2.91, -0.03, 2.91], ["Zn", -2.9, -0.03, -2.92], ["Zn", -2.91, -2.94, 0.0], ["Zn", 0.0, -2.95, 2.91], ["Zn", 2.92, -2.94, -0.01], ["Zn", 0.01, -2.94, -2.92]]}}}, "notes": {"on all the methods": ["Charges from +4 to −2 were calculated, in a supercell of 48 atoms whose images lie 9.9 Å apart. There, at one mean-value k-point, away from Γ, VASP relaxed 43 defect structures with PBEsol, and then, with r²SCAN, the best at each charge that the defect held. A relaxation stops, often at its first step in the second functional, once it is predicted to gain under 4 meV more in the first or 8 meV in the second (16 after its first step), and that gain is counted. One that runs out of steps may have up to 50 meV left. The size correction (after Kumagai and Oba) uses a static permittivity of 8.8. Of the structures in PBEsol, 16 began from random distortions, at charges of +1 and 0, and nine of these came to no usable end. Where PBEsol left other forms near the best there, the lowest few were relaxed in r²SCAN too. Last, four in PBEsol began from the best structure of a nearby charge. That stage found no clearly lower state that is counted.", "An electron that might trap itself beside it wasn't sought.", "Only the nearest neighbours are listed, so longer bonds may be left out.", "Every value leaves out spin–orbit coupling, which in r²SCAN narrows the host's gap by 0.12 eV (6%).", "The host was relaxed with its symmetry kept. On a coarser k-mesh that both codes took, VASP's gap with the supercell's PAW files differs from our DFT code's in HSE06 by −0.017 eV (−0.7%), and in DD-RSH-CAM by −0.040 eV (−1.2%).", "DD-RSH-CAM's share of exact exchange comes from the electronic permittivity in r²SCAN, and wasn't made self-consistent. Fitted to the screening in the random-phase approximation on r²SCAN's bands, its inverse range is 1.21 Å⁻¹.", "The search can still miss a lower structure. In 91 settled defects of a random sample, twelve further random starting structures at each charge that they held lowered the least energy at some Fermi level by over 0.1 eV in 11, in r²SCAN's first supercell. The median of those falls was 0.4 eV (17% of the gap), and the largest 1.9 eV. Counting unstable charges too, 27 of 424 states fell by over 0.1 eV. This record's values include no such further random structures.", "To scale any error here, 0.1 eV is 3.8% of this crystal's gap in HSE06. The tests and other runs of ours that the methods' notes cite mostly used earlier builds of the programs."], "on r²SCAN": ["Aligned by the mean electrostatic potential, HSE06's valence-band top lies 0.35 eV below r²SCAN's, and its conduction-band bottom 0.17 eV above r²SCAN's, whose gap is 2.12 eV with the supercell's settings. Unless it is said below, a deep level stays put while those edges move, so its depth changes by that edge's shift.", "With r²SCAN, VASP also relaxed the states that are stable or nearly so in a larger supercell, of 96 atoms whose images lie 14.1 Å apart, and corrected them likewise. That changed their energies by −0.01 eV at 0. The results include those changes, while the structures are the first cell's. Any other charge takes the change of the nearest one that was repeated. Counting from the valence-band top, the first cell alone gave no level in the gap.", "The defect is neutral at every Fermi level, with no level in the gap. No positive state was found to be stable in the gap (though the crossing (+1/0) lies only 0.46 eV inside the valence band).", "At a charge of 0, it has 4 Se at 2.77 Å, where Mg had 4 Se at 2.55 Å.", "These energies put the crystal 14 meV per atom above its competing phases of other formulas, which is within the functional's error, so it is taken as level with them, which narrows the chemical potentials' range or fixes them.", "With the Fermi level at the valence-band top, the formation energy is 3.03 eV at a charge of +3, 5.36 eV at −1 and 7.93 eV at −2. By these runs those charges are never stable, and in a larger cell the defect may not keep them.", "At a charge of +1, where it isn't stable, the last carriers may be the band's own, which only so small a cell holds near the defect. HSE06 often makes so wide a gap too narrow, by a few tenths of an eV or, in the widest, by over 2 eV, so levels may lie further from one edge or both than is given, and one just inside the true gap may be missed. The edges' error also passes into the formation energies of charged states, and of those with a shallow or localised carrier.", "The chemical potentials rest on energies at 0 K in r²SCAN, by our DFT code, of the elements, the host and any competing phases, each relaxed within its symmetry and searched for lower magnetic states in small cells. Those phases were picked from lists of known and predicted crystals by earlier calculations and learned potentials' estimates, so one may have been missed. Unmeasured cells that seem to be only the host with a little of the guest weren't counted.", "The formation energy depends only on the difference between the two chemical potentials, and other pairs may give the same."], "on HSE06": ["Our DFT code then relaxed the perfect cell and six of the defect's structures in HSE06, on the same lattice. The perfect cell's atoms hardly moved. The valence-band top and the gap of 2.64 eV are HSE06's by our DFT code for the crystal's own cell, whose atoms were relaxed likewise, but on a k-mesh and with its symmetry kept. That hardly changed the gap.", "At each structure's end our DFT code searched for a lower electronic state, with the net spin free. The atoms were held in that search, so it can miss a state that is lower only once they have moved. For the states that count it found none more than 0.03 eV lower.", "With r²SCAN, VASP also relaxed the states that are stable or nearly so in a larger supercell, of 96 atoms whose images lie 14.1 Å apart, and corrected them likewise. That changed their energies by −0.01 eV at 0. HSE06 wasn't run in that cell, and its energies at those charges are given the same changes. Any other charge takes the change of the nearest one that was repeated.", "The defect is neutral at every Fermi level, with no level found in the gap. No positive state was found to be stable in the gap (though the crossing (+1/0) lies only 0.41 eV inside the valence band). No negative state was found to be stable in the gap.", "Counting from the valence-band top, the study from r²SCAN's energies, in the same gap, has no level in the gap.", "At a charge of 0, it has 4 Se at 2.74 Å, where Mg had 4 Se at 2.55 Å.", "The defect's own relaxation in HSE06 gained 0.38 eV at +3, 0.03 eV at +2, 0.02 eV at +1, 0.02 eV at 0, 0.02 eV at −1 and 0.02 eV at −2.", "HSE06 often makes so wide a gap too narrow, by a few tenths of an eV or, in the widest, by over 2 eV, so levels may lie further from one edge or both than is given, and one just inside the true gap may be missed."], "on DD-RSH-CAM": ["Our DFT code then relaxed the perfect cell and six of the defect's structures in DD-RSH-CAM, on the same lattice. The perfect cell's atoms moved by up to 0.02 Å, which gained 0.03 eV, and the defect's structures were given the same moves beforehand. The valence-band top and the gap of 3.37 eV are DD-RSH-CAM's by our DFT code for the crystal's own cell, whose atoms were relaxed likewise, but on a k-mesh and with its symmetry kept. That widened the gap by 0.01 eV. DD-RSH-CAM's share of exact exchange falls from 100% at short range to 17% at long range, which is the inverse of the crystal's electronic permittivity, and is half way between at 0.4 Å.", "At each structure's end our DFT code searched for a lower electronic state, with the net spin free. The atoms were held in that search, so it can miss a state that is lower only once they have moved. For the states that count it found none more than 0.03 eV lower.", "With r²SCAN, VASP also relaxed the states that are stable or nearly so in a larger supercell, of 96 atoms whose images lie 14.1 Å apart, and corrected them likewise. That changed their energies by −0.01 eV at 0. DD-RSH-CAM wasn't run in that cell, and its energies at those charges are given the same changes. Any other charge takes the change of the nearest one that was repeated.", "The defect is neutral at every Fermi level, with no level found in the gap. No positive state was found to be stable in the gap (though the crossing (+1/0) lies only 0.20 eV inside the valence band). No negative state was found to be stable in the gap.", "Counting from the valence-band top, the study from r²SCAN's energies, in HSE06's gap of 2.6 eV, has no level in the gap.", "At a charge of 0, it has 4 Se at 2.74 Å, where Mg had 4 Se at 2.53 Å.", "At a charge of +2 it can rearrange, but the best such structure that was found misses being stable by 0.26 eV where it comes nearest: it has 4 Se at 2.67 to 2.82 Å, where Mg had 4 Se at 2.53 Å, and lies 0.7 Å off the site, and 2 Se atoms have moved 1.0 Å off their sites, and two Se have formed a bond of 2.39 Å.", "In DD-RSH-CAM some of the charge is in a band at a charge of −1, so that state is left out.", "The defect's own relaxation in DD-RSH-CAM gained 0.46 eV at +3, 0.03 eV at +2, 0.02 eV at +1, 0.01 eV at 0 and 0.04 eV at −2."]}, "run_times": ["HSE06 single point, with a search for lower states, in our DFT code (48 atoms): 113 s on 8 vCPUs (AMD EPYC).", "HSE06 relaxation, with a search for lower states, in our DFT code, 8 runs (48 atoms): 54 to 1,847 s each on 8 vCPUs (AMD EPYC, Intel Xeon).", "HSE06 band edges of the host in our DFT code (8 atoms): 8 s on 16 vCPUs (AMD EPYC).", "HSE06 relaxation of the host's own cell in our DFT code (8 atoms): 14 s on 8 vCPUs (AMD EPYC).", "HSE06 band edges of the host in our DFT code (8 atoms): 13 s on 8 vCPUs (AMD EPYC).", "DD-RSH-CAM single point, with a search for lower states, in our DFT code (48 atoms): 151 s on 8 vCPUs (AMD EPYC).", "DD-RSH-CAM relaxation, with a search for lower states, in our DFT code, 8 runs (48 atoms): 108 to 1,601 s each on 8 vCPUs (AMD EPYC, Intel Xeon).", "DD-RSH-CAM band edges of the host in our DFT code (8 atoms): 13 s on 16 vCPUs (AMD EPYC).", "DD-RSH-CAM relaxation of the host's own cell in our DFT code (8 atoms): 32 s on 8 vCPUs (Intel Xeon).", "DD-RSH-CAM band edges of the host in our DFT code (8 atoms): 18 s on 8 vCPUs (Intel Xeon).", "HSE06 single point of a reference in our DFT code, 2 runs (1 to 2 atoms): 12 to 17 s each on 8 vCPUs (AMD EPYC).", "r²SCAN single point, with a search for lower states, in our DFT code, 2 runs (48 atoms): 40 to 54 s each on 8 vCPUs (AMD EPYC, Intel Xeon).", "r²SCAN single point of a reference in our DFT code, 2 runs (1 to 2 atoms): 3 to 4 s each on 8 vCPUs (AMD EPYC)."]}